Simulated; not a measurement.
{"formula": "Ca2MgAl2Si3O12", "space_group": "P-1", "property": "orbital make-up of the electronic states", "method": {"name": "r²SCAN, with Löwdin's projections of the states", "program": "our DFT code", "known_error": "In our tests on 61 crystals, our DFT code and VASP agreed within 0.05 eV on a centre and 1 point on a share nine times in ten, but another choice of orbitals often changes a share by 10 to 60% of itself, and typically moves a centre by 0.1 eV, or by 0.3 for an early metal's d and 0.7 for a metal's p."}, "notes": ["Our DFT code projects the states on free atoms' orbitals, made orthogonal by Löwdin's method, and our own script averages over energy, so counts and shares are approximate.", "A shell's centre is the mean energy of the middle 80% of its filled states, over all its element's atoms, and its marks are the means around their 10% and 90% points. Its count includes its share of the bonds, so a formally empty shell has one too.", "What a shell has below the lowest energy that is counted, as in the 2s bands of N, O and F, is left out, so its count can be short.", "Energies are from the valence-band top, and states are counted down to −12 eV. A shell may have gaps between its marks, so its centre is a mean and needn't be a level. Weight in a distant band can pull a mark far out, and the centre too.", "The shares of the highest filled and the lowest empty state are means over any states that are degenerate with them. Those within 0.3 eV can differ, since a flatter band nearby can outweigh that state.", "The empty d shell of Ca is projected on for the shares, and not for the counts.", "The d shell of Ca is wide enough to take in part of the neighbours' states, so its weight in the filled states can be too high.", "The remaining notes are on the crystal's structure and ground state.", "The gap in r²SCAN is typically 20 to 30% too narrow, by our tests."], "caution": "Some of these results are doubtful; see the notes after them.", "structure": {"cell": {"a": 6.505, "b": 6.546, "c": 10.558, "alpha": 78.29, "beta": 77.72, "gamma": 84.21}, "sites": [["Ca", "2i", 0.1887, 0.3094, 0.3766], ["Ca", "2i", 0.1953, 0.2963, 0.8707], ["Mg", "2i", 0.4049, 0.0947, 0.1257], ["Al", "2i", 0.314, 0.6105, 0.6079], ["Al", "2i", 0.4115, 0.0844, 0.6212], ["Si", "2i", 0.1147, 0.8113, 0.3624], ["Si", "2i", 0.1221, 0.7996, 0.8608], ["Si", "2i", 0.3076, 0.6238, 0.1139], ["O", "2i", 0.1096, 0.1059, 0.0896], ["O", "2i", 0.1233, 0.096, 0.5943], ["O", "2i", 0.1234, 0.6821, 0.2411], ["O", "2i", 0.1269, 0.6518, 0.7529], ["O", "2i", 0.1574, 0.6303, 0.4877], ["O", "2i", 0.1737, 0.6324, 0.9956], ["O", "2i", 0.2997, 0.9739, 0.3239], ["O", "2i", 0.3054, 0.9663, 0.806], ["O", "2i", 0.3885, 0.3903, 0.1647], ["O", "2i", 0.395, 0.3516, 0.6534], ["O", "2i", 0.4769, 0.7989, 0.0698], ["O", "2i", 0.4806, 0.8192, 0.5636]], "relaxed_in": "r²SCAN", "starting_structure": "a calculated one from the Materials Project"}, "values": {"filled_shells": {"Al 3p": {"electrons_per_atom": 0.7, "centre_eV": -3.61, "lower_mark_eV": -5.4, "upper_mark_eV": -1.4}, "Si 3p": {"electrons_per_atom": 0.9, "centre_eV": -4.37, "lower_mark_eV": -6.6, "upper_mark_eV": -1.9}, "O 2p": {"electrons_per_atom": 5.2, "centre_eV": -2.5, "lower_mark_eV": -5.5, "upper_mark_eV": -0.5}}, "shares_within_0.3_eV_of_the_valence_band_top_percent": {"O 2p": 95, "Ca 3d": 1, "Al 3p": 1, "the rest": 2}, "shares_within_0.3_eV_of_the_conduction_band_bottom_percent": {"Ca 3d": 10, "O 2p": 4, "Al 3p": 1, "Si 3p": 1, "the rest": 84}, "shares_of_the_highest_filled_state_percent": {"O 2p": 96, "Al 3p": 1, "Ca 3d": 1, "the rest": 2}, "shares_of_the_lowest_empty_state_percent": {"Ca 3d": 8, "O 2p": 2, "Al 3p": 1, "the rest": 89}}, "ground_state": {"method": "r²SCAN", "program": "our DFT code", "energy_above_hull_meV_per_atom": 6, "magnetic_order": "none"}, "notes_on_the_results": {"notes": ["The rest of the states lies in shells that aren't named, such as most elements' outer s, or in no orbital, as between the atoms. At the conduction-band bottom it is so large that the named shells are a poor description. Most metals' empty p shells aren't projected on, so their neighbours' counts and shares take in part of that weight.", "The remaining notes are on the crystal's structure and ground state.", "Learned potentials relaxed some other structures of this formula and put them higher, and DFT didn't calculate them, so one may still be lower."]}, "run_times": {"this_property": ["Our DFT code, r²SCAN single point with density of states, 2 runs (40 atoms, 48 k-points, 486-point k-mesh for the density of states): 1.8 to 2.1 min each on 16 vCPUs (AMD EPYC).", "Of these, the runs added for the analysis of the shells (methods run: r²SCAN) used 29 vCPU-minutes.", "Of these, the runs added for the analysis of the band edges (methods run: r²SCAN) used 34 vCPU-minutes.", "A calculation may also rest on runs that weren't added for it."]}}